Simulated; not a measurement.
{"formula": "ZnSiN2", "space_group": "Pna2_1", "property": "pair of antisites", "of": {"defect": "Si and Zn on each other's sites", "charge": 0}, "method": {"name": "r²SCAN supercell, relaxed in a fixed cell", "program": "dft", "known_error": "It wasn't checked against measurement; in seven tests a larger cell changed it by up to 0.34 eV, and may change it by more where the two atoms aren't neighbours or leave their sites."}, "notes": ["Two nearby atoms of unlike elements, from among Si and Zn, were exchanged in a supercell of 128 atoms that repeats every 11.8 Å, and all atoms were relaxed in the fixed cell.", "Only the neutral defect was calculated, though in a crystal with a gap a charged one may cost less.", "The remaining notes are on the crystal's structure and ground state.", "The gap in r²SCAN is typically 20 to 30% too narrow, by our tests."], "values": {"energy_to_exchange_two_nearby_atoms_eV": 2.95}, "structure": {"cell": {"a": 5.235, "b": 6.254, "c": 5.022}, "sites": [["Zn", "4a", 0.0837, 0.1245, 0], ["Si", "4a", 0.0727, 0.6251, 0.0009], ["N", "4a", 0.0555, 0.5988, 0.3468], ["N", "4a", 0.1077, 0.1519, 0.4055]], "relaxed_in": "r²SCAN", "starting_structure": "a calculated one from the Materials Project"}, "ground_state": {"method": "r²SCAN", "program": "dft", "energy_above_hull_meV_per_atom": 0, "magnetic_order": "none"}, "notes_on_the_results": {"notes": ["The cheapest pair is Si–Zn (3.12 Å), whose exchange takes 2.95 eV.", "The mean distance to the atoms that were nearest to each site goes from 1.75 to 1.98 Å with Zn on Si's site and from 2.04 to 1.79 Å with Si on Zn's site. The distances that shorten by 0.4 Å or more, to under 3.6 Å, are 1 N–N from 3.48 to 2.92 Å and 1 N–N from 3.34 to 2.94 Å.", "The crystal's gap in r²SCAN is 3.87 eV, and the swap leaves 4.0 electrons in it, about 0.6 eV above the valence band. Further filled levels lie up to about 0.2 eV above the valence band.", "A learned potential (PET-OMat) gave DFT its first guesses, and found no other low minimum by pushing the atoms around this pair, leaving aside any in which it goes back. Also relaxed: Si–Zn (3.10 Å), 0.09 eV higher; Si–Zn (3.09 Å), 0.13 eV higher; Si–Zn (3.07 Å), 0.15 eV higher; Si–Zn (3.00 Å), 0.17 eV higher."]}, "run_times": {"this_property": ["The learned potential PET-OMat, relaxations of a supercell with an antisite pair (128 atoms, 5 defect positions): 83 s on 16 vCPUs (AMD EPYC).", "r²SCAN relaxation in a fixed cell, 6 runs (128 atoms, 4 k-points): from 2.0 min (4 steps) to 3.4 min (5 steps) on 16 vCPUs, summing to 17 min.", "r²SCAN single point, 14 runs (128 atoms): from 68 s (16 k-points) to 3.9 min (4 k-points, spin-polarised) on 16 vCPUs, summing to 31 min.", "r²SCAN single point, 2 runs (16 atoms): 4 s (32 k-points) and 8 s (128 k-points) on 4 vCPUs (AMD EPYC).", "Together these used 13 vCPU-hours.", "Its runs, timed or not, include those on the perfect crystal."]}}